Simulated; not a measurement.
{"formula": "BaNbO3", "space_group": "P6_3/mmc", "property": "spin–orbit splittings at the band edges", "method": {"name": "r²SCAN with spin–orbit coupling", "program": "dft", "known_error": "In our tests on 11 semiconductors with no atom heavier than tellurium, r²SCAN's split-off energies were typically 5% under the measured ones (in Carrier and Wei, arXiv:cond-mat/0403409), while its gaps are usually too narrow, and its spin splittings have had only one test against measurement (Sakano et al., arXiv:1205.3005)."}, "notes": ["The bands, and so the gap, were made self-consistent with spin–orbit coupling, with no atom moved.", "The crystal has an inversion, which with time reversal keeps every level twofold, so no band's spins are split."], "caution": "The crystal's structure or ground state is in some doubt; see the notes after the results.", "structure": {"cell": {"a": 5.976, "c": 9.415}, "sites": [["Ba", "2a", 0, 0, 0], ["Ba", "2c", "1/3", "2/3", 0.25], ["Nb", "4f", "1/3", "2/3", 0.6188], ["O", "6g", 0.5, 0, 0], ["O", "6h", 0.8264, 0.6528, 0.25]], "relaxed_in": "r²SCAN", "starting_structure": "a calculated one from the Open Quantum Materials Database"}, "values": {"r²SCAN_gap_without_the_coupling_eV": 0.1, "r²SCAN_gap_with_the_coupling_eV": 0.07, "valence_top_at": "Γ", "conduction_bottom_at": "Γ", "valence_spin_splitting_meV": 0, "valence_spin_splitting_coefficient_α_eV_Å": 0, "conduction_spin_splitting_meV": 0, "conduction_spin_splitting_coefficient_α_eV_Å": 0}, "ground_state": {"method": "r²SCAN", "program": "dft", "energy_above_hull_meV_per_atom": 79, "magnetic_order": "none"}, "notes_on_the_results": {"notes": ["Without the coupling, neither edge is a threefold level that lies clear of the other bands, so no split-off energy is given.", "The remaining notes are on the crystal's structure and ground state.", "The crystal lies 79 meV per atom above another structure of this formula, one from the Materials Project in space group Pm-3m.", "In r²SCAN, a gap as narrow as this crystal's is often half the real one, or less."]}, "run_times": {"this_property": ["r²SCAN+SOC single point with band energies (20 atoms, 75 k-points, with a search for the band edges over many further k-points): 18 s on 16 vCPUs (AMD EPYC)."]}}